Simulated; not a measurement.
{"formula": "Dy5Ir4Si10", "space_group": "P4/mbm", "property": "Bader charges", "method": {"name": "r²SCAN, with Bader's analysis of the density", "program": "our DFT code", "known_error": "In our tests on ten compounds of lanthanides with 4f in the core, our DFT code's charge on the lanthanide was 0.03 to 0.08 e higher than VASP's, and no other element's differed by more."}, "notes": ["Sites are numbered by element in the order of the structure's list, and are given only where an element's atoms differ by 0.05 e or more.", "A Bader charge is not an oxidation state: in a salt it's usually smaller, and in an alloy it also counts how the atoms share the space.", "Our own script averages the atoms' charges, and gives any maximum of the density on a bond between two like atoms of a non-metal or metalloid to those atoms.", "Electrons between the atoms, as in an electride, count as an atom's unless the density has a maximum there.", "The values leave out spin–orbit coupling.", "The remaining notes are on the crystal's structure and ground state.", "Dy is calculated as trivalent, with its 4f electrons held in the core, so their moment and levels are left out. Its PAW file is pslibrary's, regenerated with an added f projector that was set by agreement with VASP.", "The ground state's values with spin–orbit coupling are our DFT code's without it, plus the changes that VASP finds in r²SCAN, since our DFT code can't add it with our PAW files that hold 4f electrons in the core."], "values": {"mean_charges_e": {"Dy": 1.6, "Ir": -2.04, "Si": 0.02}, "charges_of_unlike_sites_e": {"Dy1": 1.6, "Dy2": 1.66, "Dy3": 1.55, "Si1": -0.38, "Si2": 0.03, "Si3": 0.21}, "mean_basin_volumes_Å3": {"Dy": 15.6, "Ir": 23.6, "Si": 16.5}}, "structure": {"cell": {"a": 12.591, "c": 4.254}, "sites": [["Dy", "2a", 0, 0, 0], ["Dy", "4h", 0.1144, 0.6144, 0.5], ["Dy", "4h", 0.3248, 0.8248, 0.5], ["Ir", "8i", 0.0201, 0.2445, 0], ["Si", "4g", 0.4334, 0.9334, 0], ["Si", "8i", 0.1638, 0.7985, 0], ["Si", "8j", 0.0017, 0.1576, 0.5]], "relaxed_in": "r²SCAN", "starting_structure": "a calculated one from the Materials Project"}, "ground_state": {"method": "r²SCAN", "program": "our DFT code", "energy_above_hull_meV_per_atom": 30, "magnetic_order_without_4f_moments": "none"}, "run_times": {"this_property": ["Our DFT code, r²SCAN single point with Bader charges (38 atoms, 126 k-points): 63 s on 16 vCPUs (AMD EPYC)."]}}